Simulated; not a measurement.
{"property": "capture of carriers at a defect's level", "host": "monoclinic HfO₂", "formula": "HfO2", "space_group": "P2_1/c", "defect": "As on a site of Hf", "symbol": "As_Hf", "level": "(-2/-3)", "series": ["Capture at the levels of As_Hf in monoclinic HfO₂", "Capture at the (-2/-3) level of As_Hf in monoclinic HfO₂, alone and with a neighbouring defect", "Capture at the (-2/-3) level of defects on a site of Hf in monoclinic HfO₂", "Capture at the (-2/-3) level of As on a cation's site, in several hosts"], "method": "Every value is calculated by DFT, and not measured, in our plane-wave PAW DFT code. Each is under its method's name: the screened hybrid HSE06; DD-r²SCAN, which is r²SCAN with a share of 1/ε∞ = 0.22 of unscreened exact exchange; the middle-range hybrid HISS; or plain r²SCAN, whose gap is too narrow. The cell has 144 sites, on r²SCAN's lattice, with one mean-value k-point and smooth cutoffs centred on 510 eV (HSE06 and HISS) and 540 eV (DD-r²SCAN and r²SCAN). Each charge's start came from a search of many sites, shapes and spins in r²SCAN and HSE06. HSE06 relaxed those starts. To find two states that a downhill path joins, one charge's structure is then given the other charge and relaxed. Each method relaxed both states at those spins, and followed each along the line through the minima, with closed shells kept unpolarised. Lower electronic states were searched for at both minima's structures, and not at the other points. The points take a looser SCF tolerance than the default, which moved a test's energy by under 0.2 meV. Where the carrier leaves its orbital on the defect, the difference of the two curves is extended as a straight line. Levels have Kumagai and Oba's correction (Phys. Rev. B 89, 195205), and count from that method's own band edges. The ions beyond the cell are added, as a second vibration that a point charge displaces, to the relaxation energies, Huang–Rhys factors, light, barriers and cross-sections. Cross-sections follow Alkauskas, Yan and Van de Walle (Phys. Rev. B 90, 075202), on each method's anharmonic curves. All take HSE06's electron–phonon coupling with the bands within 26 meV of the edge, uncorrected for the cell's charge, and a point charge's Sommerfeld factor at HSE06's harmonic mean mass. That analysis is by our own code. There is no spin–orbit coupling, dispersion term, vibrational entropy or narrowing of the gap by vibrations.", "lab_check": {"result": "This kind missed most of the marks that were set before it was compared with measurements. Only its levels passed. The figures are HSE06's, mostly for Si, Ge and GaN, and no gate oxide or silicon nitride was checked.", "levels": "Passed in HSE06 and DD-r²SCAN, and missed in the other two. 55 of 57 were found, and missed by 0.13 eV on average (10% of the gap), and by up to 0.67. DD-r²SCAN's missed by 0.13, HISS's by 0.18 and r²SCAN's by 0.28. Differences within a host missed by 0.14 eV, which is 90% of their mean size, though those over 0.2 eV had the right sign in 93% of pairs. The only three in oxides (Ga₂O₃ and ZnO) were all about 0.4 eV too shallow (34 to 71% of their depth). HSE06's gaps of GaN and AlN are 8% too narrow, and the other hybrids' 5 to 16% too wide. Oxides' gaps may be further off.", "relaxation_energies": "Missed. 20 were too large by 0.17 eV on average (53% of the measured mean), as an offset and not a factor, and the other hybrids' were larger still. In GaN about 0.07 eV of that comes from how the measured ones are defined. Changes within a host were good to 28%, and those over 0.1 eV had the right sign in 96% of pairs. Ten phonon energies were 37% too low, largely as they leave out the ions beyond the cell.", "light": "Missed. All 16 energies were too low, by 0.45 eV on average (17%; DD-r²SCAN's missed by 12% and HISS's by 11%) and by up to 1.3 in ZnO, though changes over 0.2 eV within a host all had the right sign. Ten widths in GaN were within 11% on average, but their order was unreliable.", "cross_sections": "Missed badly. 30 of 44 got a value. The 16 that release under three times their relaxation energy were off by a median factor of 10, and by up to 10⁵. The other 14 were off by a median factor of about 6,000, and by up to 10¹⁰ or more, nearly all too low, as were all 7 at attractive centres.", "barriers": "Missed. The cross-sections' own had a value for only 11, which missed by 0.02 eV on average, or as much as their size. Of the 16 classical barriers on the curves, 8 were under 0.1 eV, and the rest were 0.12 to 2.3 eV. So a high barrier or a small cross-section here doesn't show that the real capture is slow."}, "known_error": "A random sample, of 69 levels of 25 defects, was repeated in HSE06 in a cell about twice as large, at one k-point. In gaps over 2 eV the levels moved by 0.3% of the gap on average, the relaxation energies by 1.5% of their mean and the barriers by 5% of theirs. In narrower gaps those were 1.3%, 7% and 27%, the last mostly in a few cases. Cross-sections typically moved under twofold, but at worst by over 10⁵ (in Ge). By the later, fuller set of those repeats, about one in nine distances between the minima, and one in seven Huang–Rhys factors, moved by 10% or more. Searching 26 crossings in all coordinates changed their barriers by about 20% of their mean, and lowered 5 by over 0.1 eV. In a small cell, VASP's HSE06 repeated 172 sums of the two relaxation energies to 0.3% of their mean in the wider gaps, and to 0.5% in the narrower. In one more it ended in another electronic state, and was 55% higher. A barrier that rests on an extended curve is rough. Searching 47 defects again, with three times the random moves, found a state that was over 0.1 eV lower at 5 of their 154 stable charges (3%), all in oxides.", "definitions": "Q is the mass-weighted distance along the straight line from the higher charge's minimum (x = 0) to the lower's (x = 1). A charge's relaxation energy is its energy at the other's structure above its own minimum. Its phonon energy is from the cell's curvature along Q about that minimum, and its Huang–Rhys factor counts the phonons in its relaxation. A barrier on the curves is the least classical energy at which the two states meet, with the carrier at its band's edge. Tunnelling or a crossing off the line can make a real activation energy far lower, and a repulsive centre's field adds to it. Marcus's is (released − λ)²/4λ, for the mean relaxation energy λ, where the two are within twofold. A capture is inverted if it releases more than the final charge's relaxation energy. Light's energies are vertical ones, between the level and that band's edge. They're given where they lie in the gap and both charges keep the carrier on the defect, and don't show that it glows. A width is at half height, for a Gaussian. It takes one vibration along the line for all those in the cell, and so is narrower than they would give wherever soft and stiff ones both take part. A cross-section is for direct capture by many phonons alone, into one final structure, and is the coefficient over √(3kT/m), with the density-of-states mass. It leaves out capture through excited or hydrogen-like states, other vibrations, Auger capture and light, so a real one can be far larger. The carrier is taken to be in its band, though many oxides trap holes by themselves. A host's atom between the sites, with an empty site beside it, has sometimes just swung aside by about 1 Å, with its bonds whole. A small v is a vacancy.", "notes_with_values_in_HSE06_unless_they_name_another_method": ["In this host HSE06 traps a hole with no defect, about 0.11 eV from its band's edge. So a defect binds one only by as much as its level is deeper than that.", "Some of these results are doubtful; see the notes after them."], "band_gap_eV": {"HSE06": 5.72, "DD-r²SCAN": 6.58, "HISS": 6.58, "r²SCAN": 4.59}, "level_above_valence_band_eV": {"HSE06": 5.11, "DD-r²SCAN": 5.66, "HISS": 5.87, "r²SCAN": 4.29}, "distance_between_the_minima_u½Å": {"HSE06": 3.67, "DD-r²SCAN": 3.7, "HISS": 3.74, "r²SCAN": 3.6}, "longest_move_of_an_atom_Å": {"HSE06": 0.24, "DD-r²SCAN": 0.24, "HISS": 0.24, "r²SCAN": 0.24}, "part_of_each_relaxation_energy_from_ions_beyond_the_cell_eV": 0.28, "states": [{"charge": -2, "net_spin_μB": 1, "structure_in_HSE06": "One As lies 0.57 Å from a 7-fold site of Hf, with 3 O at 1.84 to 2.38 Å.", "relaxation_energy_eV": {"HSE06": 1.25, "DD-r²SCAN": 1.3, "HISS": 1.36, "r²SCAN": 1.16}, "phonon_energy_meV": {"HSE06": 25, "DD-r²SCAN": 25, "HISS": 26, "r²SCAN": 24}, "Huang_Rhys_factor": {"HSE06": 43.0, "DD-r²SCAN": 44.0, "HISS": 45.0, "r²SCAN": 40.0}}, {"charge": -3, "net_spin_μB": 0, "structure_in_HSE06": "One As lies 0.73 Å from a 7-fold site of Hf, with 4 O at 1.92 to 2.43 Å and 1 Hf at 2.81 Å.", "relaxation_energy_eV": {"HSE06": 1.23, "DD-r²SCAN": 1.27, "HISS": 1.34, "r²SCAN": 1.05}, "phonon_energy_meV": {"HSE06": 28, "DD-r²SCAN": 28, "HISS": 29, "r²SCAN": 27}, "Huang_Rhys_factor": {"HSE06": 37.0, "DD-r²SCAN": 39.0, "HISS": 40.0, "r²SCAN": 32.0}}], "electron_capture": {"reaction": "As_Hf(-2) + e⁻ → As_Hf(-3)", "centre": "repulsive", "energy_released_eV": {"HSE06": 0.61, "DD-r²SCAN": 0.92, "HISS": 0.71, "r²SCAN": 0.3}, "barrier_on_the_curves_eV": {"HSE06": 0.09, "DD-r²SCAN": 0.03, "HISS": 0.09}, "Marcus's_barrier_eV": {"HSE06": 0.08, "DD-r²SCAN": 0.03, "HISS": 0.08, "r²SCAN": 0.15}, "absorbed_light_that_frees_the_carrier_eV": {"HSE06": 1.86, "DD-r²SCAN": 2.21, "HISS": 2.06, "r²SCAN": 1.46}, "direct_multiphonon_cross_section_at_300_K_cm²": {"HSE06": 2.7e-19, "DD-r²SCAN": 3e-18, "HISS": 3.1e-19, "r²SCAN": 1.3e-20}, "its_range_among_the_hybrids_in_decades": 1.0, "in_HSE06": {"coupling_eV_per_u½Å": 0.041, "coupling_taken_at": "As_Hf(-3)", "Sommerfeld_factor_at_300_K": 0.00016, "coefficient_at_300_K_cm³_per_s": 2.6e-12, "cross_section_cm²": {"150 K": 4.8e-21, "450 K": 1.8e-18}, "its_activation_energy_near_300_K_eV": 0.13}}, "hole_capture": {"reaction": "As_Hf(-3) + h⁺ → As_Hf(-2)", "centre": "attractive", "energy_released_eV": {"HSE06": 5.11, "DD-r²SCAN": 5.66, "HISS": 5.87, "r²SCAN": 4.29}, "barrier_rests_on_an_extended_curve_in": "HSE06, DD-r²SCAN, HISS and r²SCAN", "barrier_on_the_curves_eV": {"HSE06": "over 2.5", "DD-r²SCAN": "over 2.5", "HISS": "over 2.5", "r²SCAN": "over 2.5"}, "Marcus's_barrier_eV": {"HSE06": "over 2.5", "DD-r²SCAN": "over 2.5", "HISS": "over 2.5", "r²SCAN": 2.29}, "emitted_light_eV": {"HSE06": 3.86, "DD-r²SCAN": 4.37, "HISS": 4.51, "r²SCAN": 3.13}, "its_width_at_0_K_eV": {"HSE06": 0.5, "DD-r²SCAN": 0.5, "HISS": 0.51, "r²SCAN": 0.48}, "doubts_on_the_cross_section": "In HSE06 the capture releases over three times its relaxation energy, where one vibration gives far too little, and other routes usually take over. An attractive centre often captures much faster through its hydrogen-like states.", "direct_multiphonon_cross_section_at_300_K_cm²": {"HSE06": "under 1e-24", "DD-r²SCAN": "under 1e-24", "HISS": "under 1e-24", "r²SCAN": "under 1e-24"}, "in_HSE06": {"coupling_eV_per_u½Å": 0.015, "coupling_taken_at": "As_Hf(-2)", "Sommerfeld_factor_at_300_K": 45.0}}, "agreement_between_methods": {"the_level_lies": {"in the gap's upper half": "HSE06, DD-r²SCAN, HISS and r²SCAN"}, "the_lower_barrier_on_the_curves_is": {"the electron's": "HSE06, DD-r²SCAN, HISS and r²SCAN"}, "the_electron's_capture_is": {"not inverted": "HSE06, DD-r²SCAN, HISS and r²SCAN"}, "the_hole's_capture_is": {"inverted": "HSE06, DD-r²SCAN, HISS and r²SCAN"}, "range_of_λ_among_the_hybrids_as_percent_of_its_mean": 9}, "atoms_in_HSE06": {"orbital_that_takes_the_carrier": "By Löwdin's projections at x = 0.5 and one k-point, which can make like atoms differ, it has 58% on As1 (mostly p) and 10% on Hf1 (mostly d), and 2% on the half of the atoms that is furthest from the defect.", "bonds_and_near_distances_that_change_most_Å_from_-2_to_-3": ["Hf1–As1 3.131 → 2.807", "Hf1–O8 2.126 → 2.241", "O3–As1 2.376 → 2.274", "O1–As1 1.844 → 1.940", "Hf1–O7 2.244 → 2.321", "Hf2–O4 2.140 → 2.064"], "columns": "atom | place at x = 0, in Å from the defect's middle | move to x = 1, in Å | moments at x = 0 and 1, in μB | Bader charges likewise", "nearest_atoms": ["As1 | 0.00 0.00 0.00 | -0.04 0.03 -0.24 | 0.58 0.00 | 1.34 0.85", "O1 | 1.48 -0.91 0.60 | 0.02 0.03 -0.09 | 0.03 0.00 | -1.34 -1.34", "O2 | 0.76 1.66 -0.28 | -0.06 0.14 0.13 | 0.06 0.00 | -1.34 -1.33", "O3 | -1.23 -1.64 -1.20 | 0.01 -0.03 0.02 | 0.04 0.00 | -1.36 -1.37", "O4 | -1.67 1.20 -1.40 | -0.13 0.05 0.02 | 0.02 0.00 | -1.38 -1.38", "O5 | 0.37 0.72 2.47 | -0.06 -0.05 0.09 | 0.04 0.00 | -1.31 -1.30", "Hf1 | -0.01 2.19 -2.24 | 0.04 -0.11 0.09 | 0.03 0.00 | 2.76 2.64", "O6 | 1.22 0.73 -2.98 | 0.13 0.10 -0.13 | 0.02 0.00 | -1.37 -1.37", "Hf2 | -2.60 2.56 -0.03 | -0.01 0.01 0.02 | 0.01 0.00 | 2.77 2.76", "O7 | -1.07 3.76 -1.04 | -0.01 0.02 0.01 | 0.00 0.00 | -1.41 -1.41", "O8 | -0.64 3.66 -3.64 | -0.01 -0.03 0.01 | 0.00 0.00 | -1.41 -1.41"]}, "curves_in_HSE06": {"columns": "x | Q in u½Å | the cell's energy in eV above its own minimum, of As_Hf(-2) | of As_Hf(-3). Brackets mark a point that the curve leaves out, as one charge's electrons are changing their state there or before it, and a dash one that wasn't obtained.", "points": ["-1.64 | -6.01 | 2.445 | –", "-1.18 | -4.32 | 1.385 | –", "-0.78 | -2.86 | 0.607 | (2.018)", "-0.38 | -1.40 | 0.143 | (1.499)", "0.00 | 0.00 | 0.000 | 0.941", "0.25 | 0.92 | 0.060 | 0.578", "0.50 | 1.83 | 0.240 | 0.276", "0.75 | 2.75 | 0.541 | 0.073", "1.00 | 3.67 | 0.963 | 0.000", "1.35 | 4.95 | 1.758 | 0.164", "1.66 | 6.10 | 2.676 | 0.620", "1.98 | 7.25 | 3.821 | 1.416", "2.30 | 8.43 | (5.274) | 2.614"]}, "host_crystal": {"primitive_cell_Å": ["5.1136 0.0000 -0.0068", "0.0000 5.1816 0.0000", "-0.8647 0.0000 5.2237"], "supercell_matrix": [[-1, 2, -1], [1, 2, 1], [2, -1, -1]], "nearest_image_Å": 12.4, "means_over_directions_in_r²SCAN": {"optical_permittivity": 4.55, "static_permittivity": 17.6, "mean_longitudinal_optical_phonon_meV": 83}, "masses_of_one_band_and_valley_in_HSE06": {"electron": {"density_of_states": 1.6, "harmonic_mean": 1.3}, "hole": {"density_of_states": 3.1, "harmonic_mean": 2.7}}}, "notes_on_the_results": {"notes_with_values_in_HSE06_unless_they_name_another_method": ["As_Hf(-2) is never the lowest charge (a negative U), by at least 0.44 eV: -1 and -5 are equal at 5.26 eV from the valence band's edge.", "As_Hf(-3) is never the lowest charge (a negative U), by at least 0.28 eV: -1 and -5 are equal at 5.26 eV from the valence band's edge.", "The search for starts, in HSE06 or r²SCAN, met a state a little under its own lowest As_Hf(-3), at this charge or another, in which the host had rearranged further or another defect had formed. That state wasn't taken as a start."]}, "run_times": ["HSE06 relaxation and search for lower electronic states in our DFT code, 2 runs (144 atoms): 30 to 33 s each on one H200.", "HSE06 relaxation and search for lower electronic states in our DFT code (144 atoms): 35 s on one H100.", "HSE06 in our DFT code: both charges' relaxations, the points of both curves, and the searches for lower electronic states (144 atoms): 238 s on one H200.", "HSE06 relaxation of the perfect supercell, and band edges in the primitive cell, in our DFT code (144 atoms): 19 s on one H200.", "HSE06 electron–phonon couplings with the band edges in our DFT code (144 atoms): 155 s on one H100.", "DD-r²SCAN in our DFT code: both charges' relaxations, the points of both curves, and the searches for lower electronic states (144 atoms): 298 s on one H200.", "DD-r²SCAN relaxation of the perfect supercell, and band edges in the primitive cell, in our DFT code (144 atoms): 17 s on one H200.", "HISS in our DFT code: both charges' relaxations, the points of both curves, and the searches for lower electronic states (144 atoms): 300 s on one H200.", "HISS relaxation of the perfect supercell, and band edges in the primitive cell, in our DFT code (144 atoms): 49 s on one H200.", "r²SCAN in our DFT code: both charges' relaxations, the points of both curves, and the searches for lower electronic states (144 atoms): 1,225 s on 32 vCPUs (AMD EPYC).", "r²SCAN relaxation of the perfect supercell, and band edges in the primitive cell, in our DFT code (144 atoms): 20 s on 32 vCPUs (AMD EPYC)."]}